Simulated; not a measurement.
{"formula": "K3PbMn2Cl9", "space_group": "P-3m1", "property": "effective masses", "method": {"name": "r²SCAN+U+rVV10 without spin–orbit coupling or phonons, as the bare bands' conductivity masses, averaged over each edge's carriers at 300 K", "program": "The DFT code and BoltzTraP2 26.3.1", "known_error": "We have no test on magnets, whose masses depend strongly on the functional and the U."}, "notes": ["A carrier's mass is the harmonic mean over directions.", "The distance to the next band is the least at one k-point, among the states within 0.1 eV of the edge.", "Spin–orbit coupling on its heavy atoms can change the masses markedly.", "The moments are held in their order, which a real crystal may have lost at 300 K. Another order, even of nearly the same energy, can halve or double a heavy mass.", "These masses can depend strongly on the U, and with the same U two codes differed by a quarter in one of our tests. Real carriers in such a crystal may hop as small polarons, which are left out.", "Coordinates of k are in the reciprocal axes of the conventional cell.", "The remaining notes are on the crystal's structure and ground state.", "In our tests on five chlorides and bromides, the gap in r²SCAN with a U was up to 1.5 eV too narrow.", "With spin–orbit coupling a gap in r²SCAN+U+rVV10 is usually too narrow, so it needn't be nearer the real one than the gap without.", "r²SCAN+U+rVV10 can choose the wrong magnetic order, or give one to a crystal that really has none."], "caution": "Some of these results are doubtful; see the notes after them.", "structure": {"cell": {"a": 7.199, "c": 9.434}, "sites": [["K", "1a", 0, 0, 0], ["K", "2d", "1/3", "2/3", 0.2731], ["Pb", "1b", 0, 0, 0.5], ["Mn", "2d", "1/3", "2/3", 0.8437], ["Cl", "3e", 0.5, 0, 0], ["Cl", "6i", 0.1698, 0.8302, 0.6962]], "relaxed_in": "r²SCAN+U+rVV10 (U = 1.7 eV on Mn)", "starting_structure": "a calculated one from the Alexandria database"}, "values": {"electron_mass_mₑ": 1.6, "electron_masses_by_direction_mₑ": {"in the ab plane": 1.7, "along c": 1.4}, "electron_density_of_states_mass_mₑ": 4.0, "effective_density_of_conduction_states_at_300_K_per_cm3": 2e+20, "conduction_bottom_at": "H", "distance_to_the_next_conduction_band_of_its_spin_eV": 0.34, "hole_mass_mₑ": 2.4, "hole_masses_by_direction_mₑ": {"in the ab plane": 1.8, "along c": 7.6}, "hole_density_of_states_mass_mₑ": 3.6, "effective_density_of_valence_states_at_300_K_per_cm3": 1.7e+20, "valence_top_at": "K", "distance_to_the_next_valence_band_of_its_spin_eV": 0.33}, "ground_state": {"method": "r²SCAN+U+rVV10", "program": "dft", "energy_above_hull_meV_per_atom": 69, "magnetic_order": "antiferromagnetic"}, "notes_on_the_results": {"notes": ["HSE06 puts the conduction bottom near k = (0.37, 0, 0.19), so the electrons' masses may differ from these."]}, "run_times": {"this_property": ["r²SCAN+U+rVV10 single point with band energies, 5 runs (15 atoms, 100 k-points, spin-polarised): from 25 s (bands at 24 k-points) to 2.8 min (bands at 320 k-points) on 16 vCPUs (Intel Xeon), summing to 7.4 min.", "BoltzTraP2, band interpolation and Boltzmann transport (15 atoms, 10 bands, 390 irreducible k-points): 5 s on 4 vCPUs (AMD EPYC).", "Together these used 2.0 vCPU-hours."]}}